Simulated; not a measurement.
{"formula": "Ho2Te3", "space_group": "Fddd", "property": "band gap", "method": {"name": "HSE06, without phonons or spin–orbit coupling, but for the values that name the coupling", "program": "our DFT code", "known_error": "In our tests on six semiconductors with 4f electrons in the core, HSE06's gap was narrower than the measured one, mostly an edge of absorption, by 0.35 eV on average and by up to 0.6."}, "notes": ["Real 4f levels can lie within the gap, and absorb light below it.", "The remaining notes are on the crystal's structure and ground state.", "Ho is calculated as trivalent, with its 4f electrons held in the core, so their moment and levels are left out. Its PAW file is pslibrary's, regenerated with an added f projector that was set by agreement with VASP.", "The ground state's values with spin–orbit coupling are our DFT code's without it, plus the changes that VASP finds in r²SCAN, since our DFT code can't add it with our PAW files that hold 4f electrons in the core."], "caution": "The crystal's structure or ground state is in some doubt; see the notes after the results.", "values": {"band_gap_eV": 1.07, "gap_type": "direct", "valence_top_at": "Γ", "conduction_bottom_at": "Γ", "least_direct_gap_eV": 1.07, "band_gap_with_spin_orbit_eV": 0.75, "least_direct_gap_with_spin_orbit_eV": 0.75}, "structure": {"origin_choice": 2, "cell": {"a": 8.617, "b": 12.164, "c": 25.81}, "sites": [["Ho", "16g", 0.125, 0.125, 0.0421], ["Ho", "16g", 0.125, 0.125, 0.3754], ["Te", "16e", 0.3778, 0.125, 0.125], ["Te", "32h", 0.1245, 0.3758, 0.2082]], "relaxed_in": "r²SCAN+rVV10", "starting_structure": "a calculated one from the Materials Project"}, "ground_state": {"method": "r²SCAN+rVV10", "program": "our DFT code", "energy_above_hull_meV_per_atom": 0, "band_gap_eV": 0.78, "band_gap_with_spin_orbit_eV": 0.47, "magnetic_order_without_4f_moments": "none"}, "notes_on_the_results": {"notes": ["The gap with spin–orbit coupling is HSE06's, less the 0.32 eV that the coupling takes from the gap in VASP's r²SCAN on this structure. That is only an estimate, and may be too wide, since VASP's band edges weren't searched for. The least direct gap with it is estimated in the same way. The coupling can't be added in our DFT code, since our PAW files with 4f electrons in the core are only scalar-relativistic.", "The remaining notes are on the crystal's structure and ground state.", "Learned potentials relaxed some other structures of this formula and put them higher, and DFT didn't calculate them, so one may still be lower.", "The ground state's band edges weren't searched for again with spin–orbit coupling, so its gap with that may be too wide."]}, "run_times": {"this_property": ["Our DFT code, HSE06 single point with band energies (20 atoms, 25 k-points, bands at 4 k-points): 6.7 min on 32 vCPUs (AMD EPYC)."]}}